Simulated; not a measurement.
{"formula": "Ba4Hf3O10", "space_group": "I4/mmm", "property": "Seebeck coefficient against doping and temperature", "of": {"carriers": "electrons"}, "method": {"name": "Boltzmann equation at a constant relaxation time, on r²SCAN's bands with spin–orbit coupling", "program": "The DFT code and BoltzTraP2 26.3.1", "known_error": "In our only tests with gaps over 1 eV in r²SCAN, on three oxides and TiCoSb, whose gaps reach 2.2 eV, it fell short of all 14 measured coefficients, typically by a third. Our checks add no k-points between the lines that a note describes, so a value can occasionally be off by several times what they show, above all where many bands cross near an edge, as in a supercell."}, "notes": ["Each mass is that of one parabolic band with as many electrons and the same conductivity or Seebeck coefficient.", "The values without an axis are for grains of all orientations side by side.", "While one sign of carrier conducts, the coefficient depends on how the relaxation time changes with energy, and not on its length. The second set of values has scattering in proportion to the density of states, which in doped crystals missed measurements by more, nearly always falling short, and sometimes had the wrong sign.", "The highest power factor is sought among the dopings of 10¹⁷ to 10²¹ per cm³ that give the coefficient the carriers' own sign, and leave the Fermi level within 0.5 eV of the gap.", "Doping only moves the Fermi level in the static crystal's bands, which is crude at 10²¹ per cm³. Phonon drag and polarons are left out, and whether the crystal can be so doped or so heated isn't calculated.", "The remaining notes are on the crystal's structure and ground state.", "The gap in r²SCAN is typically 20 to 30% too narrow, by our tests."], "structure": {"cell": {"a": 4.175, "c": 30.163}, "sites": [["Ba", "4e", 0, 0, 0.2963], ["Ba", "4e", 0, 0, 0.4312], ["Hf", "2a", 0, 0, 0], ["Hf", "4e", 0, 0, 0.1394], ["O", "4c", 0, 0.5, 0], ["O", "4e", 0, 0, 0.0693], ["O", "4e", 0, 0, 0.2082], ["O", "8g", 0, 0.5, 0.1386]], "relaxed_in": "r²SCAN", "starting_structure": "a calculated one from the Alexandria database"}, "values": {"net_doping_per_cm3": [1e+18, 1e+19, 1e+20, 1e+21], "seebeck_coefficient_microvolt_per_K": {"300 K": [-510, -318, -170, -46], "600 K": [-647, -450, -262, -88], "900 K": [-701, -503, -308, -122]}, "seebeck_coefficient_with_scattering_by_density_of_states_microvolt_per_K": {"300 K": [-415, -223, -86, -41], "600 K": [-562, -367, -196, -68], "900 K": [-640, -443, -256, -90]}, "seebeck_coefficient_by_axis_microvolt_per_K": {"a": {"300 K": [-501, -309, -167, -50], "600 K": [-649, -452, -266, -92], "900 K": [-706, -508, -313, -127]}, "c": {"300 K": [-590, -393, -190, -10], "600 K": [-633, -434, -233, -40], "900 K": [-659, -461, -261, -69]}}, "conductivity_over_relaxation_time_1e18_per_ohm_m_s": {"300 K": [0.031, 0.3, 2.5, 28], "600 K": [0.026, 0.26, 2.6, 27], "900 K": [0.026, 0.26, 2.6, 27]}, "conductivity_over_relaxation_time_by_axis_1e18_per_ohm_m_s": {"a": {"300 K": [0.041, 0.4, 3.2, 38], "600 K": [0.034, 0.34, 3.4, 37], "900 K": [0.035, 0.35, 3.5, 37]}, "c": {"300 K": [0.0095, 0.098, 1.2, 7.1], "600 K": [0.01, 0.1, 1.0, 6.6], "900 K": [0.009, 0.09, 0.88, 6.0]}}, "fermi_level_above_the_conduction_band_bottom_eV": {"300 K": [-0.08, -0.02, 0.05, 0.23], "600 K": [-0.24, -0.12, 0.01, 0.23], "900 K": [-0.42, -0.24, -0.05, 0.21]}, "conductivity_mass_in_electron_masses": {"300 K": [0.92, 0.95, 1.1, 1.0], "600 K": [1.1, 1.1, 1.1, 1.0], "900 K": [1.1, 1.1, 1.1, 1.1]}, "seebeck_mass_in_electron_masses": {"300 K": [1.1, 1.2, 1.6, 1.6], "600 K": [1.6, 1.6, 1.7, 1.5], "900 K": [1.7, 1.7, 1.7, 1.5]}, "highest_power_factor_over_relaxation_time_1e10_W_per_m_K2_s": {"300 K": 11, "600 K": 26, "900 K": 42}, "doping_at_that_power_factor_per_cm3": {"300 K": 4e+20, "600 K": 4e+20, "900 K": 7e+20}, "seebeck_coefficient_at_that_power_factor_microvolt_per_K": {"300 K": -107, "600 K": -148, "900 K": -154}, "gap_of_these_bands_eV": 4.18}, "ground_state": {"method": "r²SCAN", "program": "dft", "energy_above_hull_meV_per_atom": 0, "magnetic_order": "none"}, "notes_on_the_results": {"notes": ["The bands have a gap of 4.18 eV, against a gap of 4.20 eV without spin–orbit coupling.", "The sums count the calculated bands' states within 1.2 eV of the band edges, with BoltzTraP2's limit on the Fermi function's argument (fd._FD_XMAX) set to 60. For the second set, our script finds the mean squared velocity at each energy in bins of 0.005 meV, on up to eight randomly shifted k-meshes.", "BoltzTraP2 interpolated the bands from 196 k-points that symmetry leaves distinct, and misses further points near the edges by about 3 meV. The crystal's lattice planes lie up to 15.1 Å apart, so each k-point near a band edge was put on a line of 12 across the zone, at right angles to those planes. As a check, the sums were repeated with lines of half as many, and with a Fourier series that is smoother from one line to the next, each time with other random shifts. That changes the given tables of Seebeck coefficients and conductivities by 1% or less, with a coefficient's size taken as at least 86 μV/K and at most 500."]}, "run_times": {"this_property": ["r²SCAN+SOC single point with band energies, 3 runs (17 atoms, 49 k-points): from 23 s (bands at 30 k-points) to 2.3 min (bands at 142 k-points) on 16 vCPUs, summing to 3.2 min.", "BoltzTraP2, band interpolation and Boltzmann transport, 3 runs (17 atoms, 24 bands): from 46 s to 58 s (both of those: 196 irreducible k-points) on 4 vCPUs (AMD EPYC), summing to 2.6 min.", "Together these used 61 vCPU-minutes."]}}